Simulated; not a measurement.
{"formula": "TiNb3O6", "space_group": "R-3", "property": "Bader charges", "method": {"name": "r²SCAN+U (U = 1.4 eV on Ti), with Bader's analysis of the density", "program": "our DFT code", "known_error": "In our tests on over 100 crystals, our DFT code's and VASP's mean charges of an element differed by 0.01 e in the median, and by about 0.3 e at most, in perchlorates, where our DFT code's match a calculation with all the electrons."}, "notes": ["Sites are numbered by element in the order of the structure's list, and are given only where an element's atoms differ by 0.05 e or more.", "A Bader charge is not an oxidation state: in a salt it's usually smaller, and in an alloy it also counts how the atoms share the space.", "Our own script averages the atoms' charges, and gives any maximum of the density on a bond between two like atoms of a non-metal or metalloid to those atoms.", "The remaining notes are on the crystal's structure and ground state.", "In our tests on oxides, the gap in r²SCAN with a U missed measured ones by 0.5 eV on average, and was about as often too wide as too narrow."], "values": {"mean_charges_e": {"Ti": 2.35, "Nb": 1.74, "O": -1.26}, "charges_of_unlike_sites_e": {"O1": -1.3, "O2": -1.22}, "mean_basin_volumes_Å3": {"Ti": 7.1, "Nb": 12.1, "O": 13.9}}, "structure": {"cell": {"a": 7.933, "c": 14.421}, "sites": [["Ti", "6c", 0, 0, 0.2266], ["Nb", "18f", 0.0215, 0.2169, 0.4223], ["O", "18f", 0.0271, 0.2063, 0.6732], ["O", "18f", 0.0768, 0.2377, 0.1666]], "relaxed_in": "r²SCAN+U (U = 1.4 eV on Ti)", "starting_structure": "a calculated one from the Materials Project"}, "ground_state": {"method": "r²SCAN+U", "program": "our DFT code", "energy_above_hull_meV_per_atom": 0, "magnetic_order": "none"}, "notes_on_the_results": {"notes": ["The basins leave out 3% of the cell, where the density is under 0.001 electrons per bohr³."]}, "run_times": {"this_property": ["Our DFT code, r²SCAN+U single point with Bader charges (20 atoms, 162 k-points): 13 s on 16 vCPUs (AMD EPYC)."]}}